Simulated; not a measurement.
{"formula": "Sc2CuAu", "space_group": "Fm-3m", "property": "surface energy and work function", "of": {"face": "(1 1 1)", "termination": "half a plane of Cu, with Sc at 0.96 Å beneath it as cut"}, "method": {"name": "r²SCAN on a slab", "program": "dft", "known_error": "In our r²SCAN tests, work functions were 0.2 eV too low on average and up to 0.7 (37 faces of 16 crystals), and five elements' mean surface energies within 21% of measurement; compounds' are untested."}, "notes": ["The surface stress is rough: in our test on one face of a metal, it went from 0.8 to 1.9 N/m with the mesh and the thickness.", "The cut leaves half of one plane on each side, and a face that ends in a whole plane can have very different values.", "The cut breaks 21.0 Sc–Cu (2.87 Å), 15.7 Cu–Au (3.32 Å), 15.7 Sc–Sc (3.32 Å) and 10.5 Sc–Au (2.87 Å) bonds per nm², for the two new faces together.", "The slab is bare and stoichiometric. A learned potential (PET-OMat) chose its cut and starting positions, from which r²SCAN relaxed it. A reconstruction may have been missed, and no other thickness was tried.", "The values leave out spin–orbit coupling."], "structure": {"cell": {"a": 6.633}, "sites": [["Sc", "8c", 0.25, 0.25, 0.25], ["Cu", "4a", 0, 0, 0], ["Au", "4b", 0.5, 0.5, 0.5]], "relaxed_in": "r²SCAN", "starting_structure": "a calculated one from the Open Quantum Materials Database", "slab": {"atoms": 32, "thickness_A": 15.3, "surface_cell": {"a": 4.69, "b": 8.12, "gamma": 90.0}}}, "values": {"surface_energy_J_per_m2": 1.39, "work_function_eV": 3.14, "tensile_surface_stress_averaged_over_directions_N_per_m": 1.9, "outer_atoms_move_out_from_slab_middle_A": {"Cu": -0.5}}, "ground_state": {"method": "r²SCAN", "program": "dft", "energy_above_hull_meV_per_atom": 7, "magnetic_order": "none"}, "notes_on_the_results": {"notes": ["Another cut of this face gives 1.41 J/m², as the mean of its two sides."]}, "run_times": {"this_property": ["The learned potential PET-OMat, first guess at the structure, which DFT may not use (4 atoms): 10 s on 4 vCPUs (AMD EPYC).", "The learned potential PET-OMat, screening and relaxations of candidate slabs, 3 runs (at most 112 atoms): from 21 s (1 face) to 2.4 min (8 faces) on 16 vCPUs, summing to 3.5 min.", "r²SCAN relaxation in a fixed cell, 4 runs (cell with vacuum): from 22 s (16 atoms, 64 k-points, 5 steps) to 57 s (32 atoms, 40 k-points, 4 steps) on 16 vCPUs, summing to 2.1 min.", "r²SCAN single point, 5 runs: from 17 s (16 atoms, 144 k-points, cell with vacuum) to 84 s (32 atoms, 84 k-points, cell with vacuum) on 16 vCPUs (Intel Xeon), summing to 4.0 min.", "r²SCAN single point, 3 runs (4 atoms): from 36 s (2,448 k-points) to 78 s (3,024 k-points) on 4 vCPUs (Intel Xeon), summing to 2.6 min.", "Together these used 2.8 vCPU-hours.", "These runs were for 4 cuts of its faces together."]}}